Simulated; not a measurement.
{"formula": "Ba3Si2B6O16", "space_group": "P-1", "property": "effective masses", "method": {"name": "r²SCAN without spin–orbit coupling or phonons, as the bare bands' conductivity masses, averaged over each edge's carriers at 300 K", "program": "The DFT code and BoltzTraP2 26.3.1"}, "notes": ["A carrier's mass is the harmonic mean over directions.", "The distance to the next band is the least at one k-point, among the states within 0.1 eV of the edge.", "Coordinates of k are in the reciprocal axes of the conventional cell.", "The remaining notes are on the crystal's structure and ground state.", "The gap in r²SCAN is typically 20 to 30% too narrow, by our tests."], "caution": "Some of these results are doubtful; see the notes after them.", "values": {"electron_mass_mₑ": 0.64, "electron_masses_by_direction_mₑ": {"at 33° from the normal to the ab plane": 0.52, "at 33° from a": 0.67, "at 9° from b": 0.79}, "electron_density_of_states_mass_mₑ": 0.62, "effective_density_of_conduction_states_at_300_K_per_cm3": 1.2e+19, "conduction_bottom_at": "Γ", "distance_to_the_next_conduction_band_eV": 0.32, "hole_mass_mₑ": 12, "hole_masses_by_direction_mₑ": {"at 43° from the normal to the ab plane": 6.4, "at 29° from the normal to the ac plane": 15, "at 28° from a": 27}, "hole_density_of_states_mass_mₑ": 10, "effective_density_of_valence_states_at_300_K_per_cm3": 8.5e+20, "valence_top_at": "zone-boundary point k = (0, 0, 0.5)", "distance_to_the_next_valence_band_eV": 0.01}, "structure": {"cell": {"a": 5.032, "b": 7.573, "c": 8.547, "alpha": 77.18, "beta": 77.73, "gamma": 87.36}, "sites": [["Ba", "1a", 0, 0, 0], ["Ba", "2i", 0.121, 0.5799, 0.7342], ["Si", "2i", 0.2594, 0.174, 0.5595], ["B", "2i", 0.3162, 0.7597, 0.296], ["B", "2i", 0.4688, 0.3046, 0.9755], ["B", "2i", 0.4784, 0.0914, 0.253], ["O", "2i", 0.028, 0.7263, 0.3884], ["O", "2i", 0.2001, 0.3242, 0.9944], ["O", "2i", 0.2789, 0.9723, 0.6723], ["O", "2i", 0.2847, 0.1785, 0.3665], ["O", "2i", 0.3555, 0.639, 0.1784], ["O", "2i", 0.3648, 0.9451, 0.2051], ["O", "2i", 0.4043, 0.7718, 0.8955], ["O", "2i", 0.4978, 0.7057, 0.415]], "relaxed_in": "r²SCAN", "starting_structure": "a measured one from the Crystallography Open Database"}, "ground_state": {"method": "r²SCAN", "program": "dft", "energy_above_hull_meV_per_atom": 0, "magnetic_order": "none"}, "notes_on_the_results": {"on_the_method": {"known_error": "We have no test on bands as narrow as its holes', whose masses depend strongly on the functional, and whose real carriers often hop as small polarons, while in our tests the electrons' masses of 12 semiconductors were 8% off HSE06's."}}, "run_times": {"this_property": ["r²SCAN single point with band energies, 5 runs (27 atoms, 36 k-points): from 9 s (bands at 86 k-points) to 45 s (bands at 261 k-points) on 16 vCPUs, summing to 2.5 min.", "BoltzTraP2, band interpolation and Boltzmann transport (27 atoms, 6 bands, 609 irreducible k-points): 9 s on 4 vCPUs (AMD EPYC).", "Together these used 41 vCPU-minutes."]}}